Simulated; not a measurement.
{"formula": "LaNi2SnAs", "space_group": "P4/nmm", "property": "band gap", "method": {"name": "HSE06, without phonons or spin–orbit coupling", "program": "dft", "known_error": "In our tests HSE06 closed several narrow gaps, of up to 0.3 eV, and an optical one of 0.75 eV. A zero can also be false where the real crystal has a lower symmetry."}, "structure": {"origin_choice": 2, "cell": {"a": 4.41, "c": 9.713}, "sites": [["La", "2c", 0.25, 0.25, 0.2618], ["Ni", "2a", 0.75, 0.25, 0], ["Ni", "2c", 0.25, 0.25, 0.5976], ["Sn", "2c", 0.25, 0.25, 0.8681], ["As", "2b", 0.75, 0.25, 0.5]], "relaxed_in": "r²SCAN", "starting_structure": "a calculated one from the Open Quantum Materials Database"}, "values": {"band_gap_eV": 0.0, "band_gap_with_spin_orbit_eV": null}, "ground_state": {"method": "r²SCAN", "program": "dft", "energy_above_hull_meV_per_atom": 125, "band_gap_eV": 0.0, "band_gap_with_spin_orbit_eV": 0.0, "magnetic_order": "none"}, "notes_on_the_results": {"notes": ["HSE06 with spin–orbit coupling wasn't run, since so plain a metal would have no gap with it either."]}, "run_times": {"this_property": ["HSE06 single point with band energies (10 atoms, 72 k-points, bands at 7 k-points): 33 s on 16 vCPUs (AMD EPYC)."]}}